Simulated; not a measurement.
{"about": "The threshold displacement energy is the least kinetic energy that one atom of a crystal has to be given for a defect to be left behind. It decides which ions and electrons damage the crystal in plasma etching, ion implantation and electron microscopy, and it depends strongly on the direction of the kick.", "case": "P, bonded to 4 In, in InP (zinc blende structure), kicked in one direction (about 3° off [1 0 0], 52° from pointing at a bonded neighbour)", "series": ["Displacing P, bonded to 4 In, in InP (zinc blende structure), as the kick's direction (indexed in cubic axes) changes", "Displacing an atom X, bonded to 4 A, in crystals AX of the zinc blende structure, with the kick's direction fixed (about 3° off [1 0 0], 52° from pointing at a bonded neighbour), as the crystal changes"], "method": "Born–Oppenheimer molecular dynamics in r²SCAN, in VASP (plane waves to 300 eV, the PAW files In_d_GW, P, one mean-value k-point, no spin, and Gaussian smearing of 0.1 eV), in a cell of 144 atoms at the lattice constants of r²SCAN. One atom of the relaxed crystal is given the kick, and our own velocity Verlet integrator moves the atoms on VASP's forces. Friction on the half of the atoms that lie farthest from the kick stands in for the rest of the crystal. A trajectory ends once every atom is back on a site of its own element, though not necessarily its first one, or once the damage has stopped changing. What is left is then relaxed, and counts as damage if an atom is still out of place and the cell lies over 0.5 eV above the perfect one. The kick is raised in strides of 20%, or more while no atom gets far, and the first stride that leaves damage is halved. Where an atom first went over 1.8 bonds and came back, at under two thirds of the threshold, the kicks 9.5% on either side are tried too.", "limits": "The nuclei are classical and start at rest, with no thermal or zero-point motion, which would blur the threshold. The electrons stay in their lowest state without spin, so excited states and doping play no part. The cell as a whole is neutral, though a vacancy and an interstitial in it can take opposite charges. Damage counts as lasting if it's still there at the end, however small the barrier to its healing, so much of it may not survive at room temperature. A stronger kick doesn't always leave more damage, and a narrow window of damage can be missed between the kicks that were tried, or below them.", "tests_of_the_method": "The cell's size, the friction and the rules for ending a trajectory were tested without DFT, on 180 thresholds in eight classical models of Si, diamond, SiC, GaN, CdTe, quartz and MgO, against longer runs in cells of about 4,000 atoms with no friction, and with the damage relaxed in both. Of the thresholds for any damage, 60% were the same and 86% within 20%, but 8% differed by over a factor of 1.5, and those for a vacancy and an interstitial did about as well. In the same models a search in steps of 9.5% found a lower window of damage in a tenth of the cases, a median 30% lower. The PAW files' errors at short range are from two free atoms' energy in r²SCAN, in VASP at 400 eV, less that with all electrons, in PySCF. Of 24 relaxed vacancy–interstitial pairs that were drawn at random (in Al2O3, AlN, GaAs, Ge, MgO, Si3N4, SiC, SiGe, SiO2), and run for 0.5 ps at about 250 K, 24 lasted. ", "lab_check": "In tetrahedral semiconductors this method passed its check against measurements. It sets r²SCAN's least threshold for a vacancy and an interstitial, over 10 to 16 directions, against one study's least threshold for each atom, as measured by irradiation with electrons: Si in Si, 10.4 against 12.9 eV (−19%, Loferski and Rappaport, Phys. Rev. 111, 432 (1958)); Ge in Ge, 9.52 against 14.5 eV (−34%, Loferski and Rappaport, Phys. Rev. 111, 432 (1958)); C in diamond, 31.1 against 35 eV (−11%, Phys. Rev. B 14, 3690 (1976)); C in SiC (3C), 18 against 21 eV (−14%, Limoge, C. R. Physique 9, 370 (2008)); As in GaAs, 10.4 against 10 eV (+4%, Barry et al., IEEE Trans. Nucl. Sci. 37, 1726 (1990)); P in InP, 10.4 against 8 eV (+30%, Massarani and Bourgoin, Phys. Rev. B 34, 2470 (1986)); Ga in GaN, 23.7 against 19 eV (+25%, IEEE Trans. Nucl. Sci. (2002)). The median error is 19%, against a pass mark of 25%. Of the 13 pairs whose measured values differ by a factor of 1.5 or more, 11 are in the right order, against a mark of 80%, and the error in their log ratios is 32% of those ratios' size, against a mark of 50%. Our rule for an empty site was changed after InP's first results had been seen. That is 7 of the 14 atoms that were planned, and the rest were left out for their cost and their little use in chips. Indium in InP wasn't among them, as its two measurements disagree (3 to 4 eV, and 6.7), but our 10.4 eV is at least 55% over both, and with 6.7 the pairs' order would just miss its mark. Our damage may be among any element and has to last only a picosecond or less, whereas a measurement is put down to one element, and sees only defects that last far longer.", "crystal_in_r²SCAN": {"name": "InP (zinc blende structure)", "axes_in_which_directions_are_indexed_Å": {"a": [5.902, 0.0, 0.0], "b": [0.0, 5.902, 0.0], "c": [0.0, 0.0, 5.902]}, "volume_per_atom_Å³": 25.7, "masses_Da": {"In": 114.82, "P": 30.97}, "shortest_distance_between_the_supercell's_images_Å": 17.2, "the_struck_atom's_bonds_Å": {"In": [2.56, 2.56, 2.56, 2.56]}, "the_struck_atom's_Bader_charge": -0.93, "mean_Bader_charges": {"In": 0.93, "P": -0.93}}, "direction": {"name": "about 3° off [1 0 0], 52° from pointing at a bonded neighbour", "unit_vector": [0.999, 0.005, -0.052], "atoms_near_its_line": [{"element": "In", "ahead_Å": 1.39, "aside_Å": 2.15}, {"element": "In", "ahead_Å": 1.56, "aside_Å": 2.03}, {"element": "In", "ahead_Å": 4.35, "aside_Å": 2.24}, {"element": "In", "ahead_Å": 4.49, "aside_Å": 1.95}]}, "threshold_displacement_energy_in_r²SCAN": {"for_any_lasting_damage": {"eV": 10.4, "between_eV": [9.95, 10.9]}, "for_a_vacancy_and_an_interstitial": {"eV": 10.4, "between_eV": [9.95, 10.9]}, "about": "Each is the middle of the two kicks that it lies between. The second needs an empty site: one that is left over when as many sites as possible are each given an atom of their own, within 0.8 of their shortest bond, or 0.65 for an atom of another element that has a nearer site. The second is usually sought up to three times the first, or 153 eV. The first also counts switched bonds and swapped atoms, if they cost over 0.5 eV. Either counts damage among any of the crystal's elements, and not only the struck one."}, "kicks_tried_in_r²SCAN": [{"kick_eV": 6.91, "outcome": "no damage: the crystal healed", "farthest_move_of_the_struck_atom_Å": 1.73, "most_kinetic_energy_of_another_atom_eV": 0.8, "fs": 150, "steps": 44, "drift_in_energy_as_percent_of_the_kick": 0.4}, {"kick_eV": 8.29, "outcome": "no damage: the crystal healed", "farthest_move_of_the_struck_atom_Å": 2.44, "most_kinetic_energy_of_another_atom_eV": 1.0, "fs": 189, "steps": 56, "drift_in_energy_as_percent_of_the_kick": 0.6}, {"kick_eV": 9.95, "outcome": "no damage: the crystal healed", "farthest_move_of_the_struck_atom_Å": 3.11, "most_kinetic_energy_of_another_atom_eV": 1.5, "fs": 326, "steps": 99, "drift_in_energy_as_percent_of_the_kick": 1.6}, {"kick_eV": 10.9, "outcome": "damage (empty sites: 1 P; atoms between sites or sharing one: 1 In and 1 P)", "farthest_move_of_the_struck_atom_Å": 6.09, "most_kinetic_energy_of_another_atom_eV": 0.7, "stored_energy_eV": 5.86, "fs": 949, "steps": 199, "drift_in_energy_as_percent_of_the_kick": -0.1}, {"kick_eV": 11.9, "outcome": "damage (empty sites: 1 P; atoms between sites or sharing one: 2 P)", "farthest_move_of_the_struck_atom_Å": 5.52, "most_kinetic_energy_of_another_atom_eV": 0.7, "stored_energy_eV": 6.03, "fs": 803, "steps": 174, "drift_in_energy_as_percent_of_the_kick": 2.3}], "course_of_the_weakest_damaging_kick_in_r²SCAN": {"kick_eV": 10.9, "columns": ["fs", "the struck atom's distance from its site, Å", "its kinetic energy, eV", "the cell's potential energy, eV"], "rows": [[4.05, 0.33, 10.35, 0.55], [5.45, 0.44, 9.94, 0.96], [8.35, 0.66, 8.85, 2.04], [11.44, 0.89, 7.56, 3.29], [18.47, 1.32, 5.23, 5.31], [26.84, 1.76, 3.95, 5.94], [38.62, 2.32, 3.34, 6.1], [58.64, 3.08, 1.21, 8.53], [88.5, 3.51, 0.14, 9.23], [130.24, 3.9, 0.11, 8.86], [192.85, 4.3, 0.48, 8.45], [291.98, 4.36, 0.15, 8.07], [437.37, 5.12, 0.45, 7.88], [651.29, 5.37, 0.09, 7.9]], "highest_potential_energy": {"eV": 9.23, "as_percent_of_the_kick": 85, "fs": 88.5, "the_struck_atom's_distance_from_its_site_Å": 3.51}, "most_kinetic_energy_of_another_atom": {"element": "In", "eV": 0.67, "fs": 36.2}, "closest_approaches_Å": {"In–In": 2.76, "In–P": 2.1, "P–P": 2.01}, "error_of_the_PAW_files_for_two_free_atoms_that_close_as_percent_of_the_kick": {"In–P": -0.3}}, "what_it_leaves_in_r²SCAN": {"kick_eV": 10.9, "the_struck_atom_ends": "sharing a site of In with an atom of In, 6.5 Å from its start", "empty_sites": [{"element": "P", "from_the_struck_atom's_site_Å": 0.0}], "atoms_out_of_place": 2, "those_atoms": [{"atom": "the struck P (number 1)", "moved_Å": 6.55, "nearest_site": "In", "from_that_site_Å": 1.48, "from_the_nearest_empty_site_or_its_periodic_image_Å": 6.55, "shares_that_site_with_number": 102, "neighbours_Å": [["P", 2.23], ["P", 2.23], ["In", 2.44]]}, {"atom": "another In (number 102)", "moved_Å": 1.09, "nearest_site": "In", "from_that_site_Å": 1.09, "from_the_nearest_empty_site_or_its_periodic_image_Å": 8.72, "shares_that_site_with_number": 1, "neighbours_Å": [["P", 2.44], ["P", 2.44], ["P", 2.46]]}], "atoms_that_took_a_like_atom's_site": 0, "stored_energy_eV": 5.86, "stored_as_percent_of_the_kick": 54}, "energies_by_method": {"about": "Single points in VASP, without spin, on the r²SCAN structures from the kick of 10.9 eV, each less the perfect cell's energy in the same method. They show how far the methods agree on the energies behind the threshold, and aren't thresholds themselves.", "potential_energy_of_its_highest_frame": {"r²SCAN": {"eV": 9.23}, "PBEsol": {"eV": 8.23, "percent_over_r²SCAN": -10.9}, "RPBE": {"eV": 8.73, "percent_over_r²SCAN": -5.5}, "HSE06": {"eV": 9.28, "percent_over_r²SCAN": 0.5}, "with_other_settings": {"r²SCAN on four k-points": {"eV": 9.16, "percent_over_r²SCAN": -0.8}, "r²SCAN at 500 eV, with the PAW files In_d_GW, P_h": {"eV": 9.23, "percent_over_r²SCAN": 0.0}}, "the_methods_agree_on_its_sign": true}, "energy_stored_in_the_relaxed_damage": {"r²SCAN": {"eV": 5.86}, "PBEsol": {"eV": 5.18, "percent_over_r²SCAN": -11.6}, "RPBE": {"eV": 5.14, "percent_over_r²SCAN": -12.2}, "HSE06": {"eV": 6.01, "percent_over_r²SCAN": 2.7}, "with_other_settings": {"r²SCAN on four k-points": {"eV": 5.78, "percent_over_r²SCAN": -1.2}, "r²SCAN at 500 eV, with the PAW files In_d_GW, P_h": {"eV": 5.92, "percent_over_r²SCAN": 1.1}}, "the_methods_agree_on_its_sign": true}, "spin": "In r²SCAN, a start from parallel moments on the atoms around the damage finds no lower state with spin."}, "projectiles_from_r²SCAN's_threshold_for_any_damage": {"about": "The least energy with which each could hand a free atom of this element 10.4 eV, in one head-on collision. These aren't a real ion's thresholds: it loses energy on its way in and pushes on several atoms at once, but in a compound can hand on more by way of another element's atom.", "ions_eV": {"H": 85.2, "He": 25.7, "B": 13.6, "F": 11.0, "Ar": 10.6, "As": 12.6, "Xe": 16.8}, "electron_keV": 130.0}, "structures": {"about": "Lengths are in Å, positions are Cartesian, and atoms are counted from 0.", "primitive_cell": {"symbols": ["In", "P"], "cell": [[0.0, 2.951, 2.951], [2.951, 0.0, 2.951], [2.951, 2.951, 0.0]], "positions": [[5.9021, 2.951, 2.951], [1.4755, 1.4755, 1.4755]]}, "struck_atom_of_the_primitive_cell": 1, "supercell_in_primitive_vectors": [[-5, 2, 2], [-2, 5, -1], [2, 1, -5]], "struck_atom_of_the_supercell": {"number": 1, "starts_at": [16.231, -10.329, -1.476]}, "supercell_after_the_kick_of_10.9_eV": {"symbols": ["In", "P", "In", "P", "In", "P", "In", "P", "In", "P", "In", "P", "In", "P", "In", "P", "In", "P", "In", "P", "In", "P", "In", "P", "In", "P", "In", "P", "In", "P", "In", "P", "In", "P", "In", "P", "In", "P", "In", "P", "In", "P", "In", "P", "In", "P", "In", "P", "In", "P", "In", "P", "In", "P", "In", "P", "In", "P", "In", "P", "In", "P", "In", "P", "In", "P", "In", "P", "In", "P", "In", "P", "In", "P", "In", "P", "In", "P", "In", "P", "In", "P", "In", "P", "In", "P", "In", "P", "In", "P", "In", "P", "In", "P", "In", "P", "In", "P", "In", "P", "In", "P", "In", "P", "In", "P", "In", "P", "In", "P", "In", "P", "In", "P", "In", "P", "In", "P", "In", "P", "In", "P", "In", "P", "In", "P", "In", "P", "In", "P", "In", "P", "In", "P", "In", "P", "In", "P", "In", "P", "In", "P", "In", "P"], "cell": [[11.8041, -8.8531, -8.8531], [11.8041, -8.8531, 8.8531], [-11.8041, -8.8531, 8.8531]], "positions": [[20.59, -8.75, 0.12], [22.38, -12.39, -0.58], [20.53, -11.71, 3.0], [16.3, -13.05, 1.25], [20.63, -14.72, 5.87], [16.24, -16.17, 4.37], [23.62, -11.83, 5.91], [19.11, -13.26, 4.41], [20.65, -17.71, 8.84], [16.3, -19.16, 7.37], [14.77, -5.98, -2.96], [10.28, -7.27, -4.54], [14.63, -9.25, -0.39], [10.32, -10.31, -1.49], [17.64, -5.97, -0.01], [13.22, -7.39, -1.51], [14.76, -11.8, 2.87], [10.28, -13.33, 1.53], [17.61, -8.83, 2.89], [13.21, -10.34, 1.47], [14.75, -14.76, 5.88], [10.38, -16.33, 4.51], [17.65, -11.79, 5.9], [13.3, -13.27, 4.4], [20.65, -8.86, 5.89], [16.19, -10.33, 4.4], [14.94, -17.57, 8.87], [10.07, -19.24, 7.45], [17.75, -14.69, 8.86], [13.32, -16.26, 7.41], [20.69, -11.81, 8.87], [16.21, -13.28, 7.39], [14.92, -20.7, 11.92], [10.07, -22.07, 10.28], [11.78, -5.93, 0.0], [7.38, -7.35, -1.48], [8.83, -11.82, 2.98], [4.53, -13.36, 1.57], [11.79, -8.84, 2.96], [7.38, -10.32, 1.49], [14.75, -6.04, 2.82], [10.3, -7.38, 1.48], [8.9, -14.79, 5.93], [4.51, -16.44, 4.65], [11.82, -11.79, 5.87], [7.4, -13.32, 4.47], [14.74, -8.86, 5.89], [10.3, -10.32, 4.44], [17.74, -5.93, 5.87], [13.26, -7.36, 4.44], [11.85, -14.75, 8.86], [7.39, -16.23, 7.39], [14.74, -11.78, 8.86], [10.38, -13.29, 7.37], [17.77, -8.94, 8.88], [13.26, -10.32, 7.38], [11.81, -17.71, 11.82], [7.31, -19.14, 10.33], [14.76, -14.63, 11.92], [10.38, -16.21, 10.35], [5.94, -8.82, 2.98], [1.76, -10.21, 1.61], [8.85, -5.89, 2.97], [4.49, -7.24, 1.57], [11.85, -2.97, 2.94], [7.38, -4.38, 1.52], [5.95, -11.83, 5.96], [1.51, -13.29, 4.41], [8.86, -8.82, 5.92], [4.51, -10.31, 4.5], [11.82, -5.83, 5.98], [7.36, -7.32, 4.47], [8.88, -11.82, 8.83], [4.41, -13.3, 7.36], [11.81, -8.85, 8.87], [7.39, -10.32, 7.4], [14.99, -6.07, 8.91], [10.33, -7.34, 7.42], [8.85, -14.76, 11.8], [4.29, -16.44, 10.1], [11.79, -11.8, 11.82], [7.4, -13.33, 10.26], [14.76, -8.84, 11.89], [10.31, -10.32, 10.33], [11.79, -14.76, 14.75], [7.37, -16.27, 13.23], [5.81, -2.95, 2.99], [1.48, -4.4, 1.5], [8.89, -0.02, 2.97], [4.39, -1.46, 1.48], [2.95, -8.85, 5.91], [-1.46, -10.34, 4.42], [5.81, -5.84, 5.89], [1.48, -7.37, 4.43], [8.74, -3.01, 5.75], [4.29, -4.2, 4.63], [2.94, -11.83, 8.84], [-1.48, -13.29, 7.37], [5.83, -8.88, 8.83], [1.47, -10.33, 7.37], [8.68, -5.99, 8.83], [4.39, -7.36, 7.38], [12.89, -2.99, 8.79], [7.33, -4.42, 7.34], [5.97, -11.82, 11.71], [1.48, -13.32, 10.31], [8.82, -8.84, 11.77], [4.39, -10.36, 10.33], [11.81, -5.79, 11.7], [7.26, -7.42, 10.34], [8.85, -11.79, 14.76], [4.53, -13.39, 13.1], [11.72, -8.77, 14.67], [7.37, -10.33, 13.26], [8.82, -14.78, 17.72], [4.55, -16.35, 16.2], [5.93, 2.8, 3.11], [1.51, 1.49, 1.48], [2.82, -2.57, 6.29], [-1.5, -4.43, 4.43], [5.97, -0.38, 6.28], [1.41, -1.44, 4.43], [0.01, -8.83, 8.84], [-4.39, -10.38, 7.36], [2.95, -5.82, 8.85], [-1.5, -7.38, 7.37], [5.94, -2.55, 8.44], [1.4, -4.42, 7.4], [2.94, -8.84, 11.8], [-1.43, -10.33, 10.33], [5.83, -5.77, 11.67], [1.49, -7.35, 10.32], [3.21, -11.81, 14.57], [-1.43, -13.27, 13.28], [5.93, -8.8, 14.71], [1.52, -10.37, 13.31], [5.93, -11.83, 17.74], [1.98, -13.49, 16.04], [-0.08, -2.99, 8.9], [-4.43, -4.44, 7.37], [0.0, -5.95, 11.85], [-4.41, -7.42, 10.36], [0.03, -8.98, 14.88], [-4.48, -10.31, 13.22]]}}, "run_times": ["r²SCAN relaxation of the crystal's own cell in VASP (2 atoms): 157 s on 16 vCPUs (AMD EPYC).", "r²SCAN relaxation in VASP (144 atoms): 1,391 s on 32 vCPUs (AMD EPYC).", "a leg of a r²SCAN trajectory in VASP, 12 runs (144 atoms): 2,476 to 7,443 s each on 32 vCPUs (AMD EPYC, Intel Xeon).", "r²SCAN relaxation after a trajectory, in VASP, 2 runs (144 atoms): 1,940 to 2,006 s each on 32 vCPUs (AMD EPYC, Intel Xeon).", "single points in VASP (r²SCAN, PBEsol, RPBE), 3 runs (144 atoms): 710 to 1,194 s each on 32 vCPUs (AMD EPYC, Intel Xeon).", "single point in VASP (r²SCAN), 7 runs (144 atoms): 1,003 to 2,469 s each on 32 vCPUs (AMD EPYC, Intel Xeon).", "single points in VASP (r²SCAN, HSE06), 3 runs (144 atoms): 10,112 to 15,744 s each on 32 vCPUs (AMD EPYC).", "r²SCAN single point in VASP, with Bader's charges by critic2 (144 atoms): 715 s on 32 vCPUs (AMD EPYC)."]}